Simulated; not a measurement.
{"formula": "YMnRhSi2", "space_group": "I-4m2", "property": "Bader charges", "method": {"name": "r²SCAN, with Bader's analysis of the density", "program": "our DFT code", "known_error": "In our tests on over 100 crystals, our DFT code's and VASP's mean charges of an element differed by 0.01 e in the median, and by about 0.3 e at most, in perchlorates, where our DFT code's match a calculation with all the electrons."}, "notes": ["A Bader charge is not an oxidation state: in a salt it's usually smaller, and in an alloy it also counts how the atoms share the space.", "Our own script averages the atoms' charges, and gives any maximum of the density on a bond between two like atoms of a non-metal or metalloid to those atoms.", "Electrons between the atoms, as in an electride, count as an atom's unless the density has a maximum there.", "The remaining notes are on the crystal's structure and ground state.", "r²SCAN can give a metal moments that are too large, or that the real one lacks, and can choose the wrong order."], "caution": "The crystal's structure or ground state is in some doubt; see the notes after the results.", "values": {"mean_charges_e": {"Y": 1.72, "Mn": 0.48, "Rh": -1.17, "Si": -0.51}, "mean_basin_volumes_Å3": {"Y": 14.8, "Mn": 12.4, "Rh": 20.1, "Si": 17.3}}, "structure": {"cell": {"a": 3.975, "c": 10.369}, "sites": [["Y", "2a", 0, 0, 0], ["Mn", "2c", 0, 0.5, 0.25], ["Rh", "2d", 0, 0.5, 0.75], ["Si", "4e", 0, 0, 0.3845]], "relaxed_in": "r²SCAN", "starting_structure": "a calculated one, made by putting other elements into a structure from the Materials Project or the Crystallography Open Database and relaxing it with the learned potential PET-OMat"}, "ground_state": {"method": "r²SCAN", "program": "our DFT code", "energy_above_hull_meV_per_atom": 0, "magnetic_order": "antiferromagnetic"}, "notes_on_the_results": {"notes": ["The remaining notes are on the crystal's structure and ground state.", "In its magnetic order, a distortion shifts atoms by up to 0.01 Å, which is averaged out in the structure that is given."]}, "run_times": {"this_property": ["Our DFT code, r²SCAN single point with Bader charges (10 atoms, 600 k-points, spin-polarised): 41 s on 16 vCPUs (AMD EPYC)."]}}